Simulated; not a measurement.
{"formula": "RbK2HgF6", "space_group": "P2_1/c", "property": "refractive index and optical absorption", "method": {"name": "r²SCAN by independent particles, moved to HSE06's gap, without excitons, local fields, phonons or spin–orbit coupling", "program": "dft", "known_error": "We have no test on magnets, and in our tests on 54 other crystals with direct gaps over 1.2 eV, it missed the refractive index measured below the gap by 3% on average."}, "notes": ["The onsets share the error of HSE06's gap. We have no test on such magnets, and in our tests on 44 magnetic insulators of 3d metals HSE06 missed the measured gap by 0.7 eV on average.", "The remaining notes are on the crystal's structure and ground state.", "r²SCAN can choose the wrong magnetic order, or give one to a crystal that really has none."], "caution": "Some of these results are doubtful; see the notes after them.", "values": {"refractive_index_at_long_wavelengths": 1.57, "electronic_permittivity": 2.45, "refractive_index_at_589_nm": 1.63, "refractive_index_at_589_nm_by_polarisation": {"along b": 1.58, "at 53° from a": 1.62, "at 20° from c": 1.7}, "birefringence_at_long_wavelengths": 0.096, "birefringence_at_589_nm": 0.119, "abbe_number": null, "onset_of_direct_absorption_at_1_per_μm_eV": 1.65, "onset_above_band_gap_eV": 0.01, "onset_of_direct_absorption_at_10_per_μm_eV": 3.87, "direct_absorption_at_589_nm_per_μm": 0, "efficiency_of_an_ideal_solar_cell_0.5_μm_thick_by_direct_absorption_percent": 12.6}, "structure": {"cell": {"a": 6.36, "b": 6.805, "c": 10.632, "beta": 123.36}, "sites": [["Rb", "2a", 0, 0, 0], ["K", "4e", 0.2083, 0.0512, 0.7339], ["Hg", "2d", 0.5, 0, 0.5], ["F", "4e", 0.1967, 0.1641, 0.4703], ["F", "4e", 0.2099, 0.7371, 0.3906], ["F", "4e", 0.4212, 0.0924, 0.2898]], "relaxed_in": "r²SCAN", "starting_structure": "a calculated one from the Alexandria database"}, "ground_state": {"method": "r²SCAN", "program": "dft", "energy_above_hull_meV_per_atom": 14, "magnetic_order": "antiferromagnetic", "kind_of_order_is_decided_in_this_method": false}, "notes_on_the_results": {"notes": ["Every transition is moved up by 1.19 eV, which makes the least direct gap 1.64 eV, as in HSE06. That is also its band gap.", "The transition across r²SCAN's least direct gap is forbidden or nearly so: its Kane energy 2|p|²/m is under 0.01 eV. No transition at that point up to 3.0 eV higher has a mean Kane energy of 1 eV.", "Some polarisation reaches 1 per μm at 1.65 eV, but from 1.91 to 2.21 eV none does, and only at 2.24 eV do they all. The first polarisation lies along b and the last nearly perpendicular to the ab plane, 90° apart. In between, the strongest absorption falls back to 0.00 per μm, at 2.04 eV.", "Up to 9 eV, the mean ε₂, smoothed by 0.1 eV, has peaks of 0.29 at 2.3 eV, 2.0 at 4.0 eV, 6.7 at 4.8 eV and 0.87 at 7.7 eV.", "The mean index rises by 0.1351 from 656 to 486 nm, for an Abbe number of 4.7, which doesn't count, since the crystal absorbs at or near those wavelengths.", "Sunlight (AM1.5G) offers 24.4 mA/cm² above the band gap of 1.64 eV, of which a film 500 nm thick on a mirror, with no reflection at its front, absorbs 10.4. With only the radiative loss of a perfect absorber with that gap, a film's efficiency would be 12.6%. That is as uncertain as the absorption near the edge.", "The shift exceeds the gap that it corrects, so the strength of the absorption near the edge is uncertain. Where that absorption is strong, the index is uncertain too, even at long wavelengths. In a magnet one shift for all transitions is crude, and those within an ion's own shell, which colour many such crystals, are missing. If p, d or f levels of Hg form a band edge, spin–orbit coupling mixes them, which can brighten a weak or forbidden transition, though not one that parity forbids, and can shrink the spread between polarisations.", "A weaker band lies below the main absorption, and the onset at 1 per μm may be either's.", "The remaining notes are on the crystal's structure and ground state.", "The magnetic order is undecided, since the lowest states are too close to rank with confidence.", "The gap depends on the order: in r²SCAN and on the same k-points, another state, with a net moment of 1.0 μB per formula unit, has a gap that is 0.11 eV narrower.", "In r²SCAN, a gap as narrow as this crystal's is often half the real one, or less."]}, "run_times": {"this_property": ["HSE06 single point with band energies (40 atoms, 12 k-points, bands at 7 k-points, spin-polarised): 2.0 min on 32 vCPUs (Intel Xeon).", "r²SCAN single point with independent-particle optics (40 atoms, 54 k-points, 327 bands, k·p interpolation between the k-points, spin-polarised): 3.4 min on 16 vCPUs (Intel Xeon).", "r²SCAN single point with independent-particle optics (40 atoms, 54 k-points, 1 k-point for the optics, 48 empty bands, spin-polarised): 98 s on 16 vCPUs (Intel Xeon).", "Together these used 2.4 vCPU-hours."]}}